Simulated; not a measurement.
{"formula": "Pt3AlO8", "space_group": "R-3m", "property": "plasma frequency and Fermi velocity", "method": {"name": "r²SCAN+rVV10", "program": "The DFT code and BoltzTraP2 26.3.1", "known_error": "In our tests on 28 metals, its plasma frequencies missed the measured ones by 13% in the median and were mostly too high, most of all in the magnets Fe and FeSn, at 1.7 and 2.6 times the measured."}, "notes": ["BoltzTraP2 interpolated the bands from 3281 irreducible k-points. The sums over the Fermi surface are at 300 K, without spin–orbit coupling. The plasma frequency is Drude's, unscreened. All electrons are taken to have one mean free path λ, which isn't calculated. Correlations that make electrons heavier are left out.", "These are the figures of the magnetic order that is given, and can change much with that order.", "The remaining notes are on the crystal's structure and ground state.", "Without a U, r²SCAN+rVV10 can turn an insulating oxide or halide with moments into a metal.", "r²SCAN+rVV10 can give a metal moments that are too large, or that the real one lacks, and can choose the wrong order."], "caution": "The crystal's structure or ground state is in some doubt; see the notes after the results.", "values": {"plasma_frequency_eV": 0.69, "rms_fermi_velocity_1e5_m_per_s": 0.92, "resistivity_times_mean_free_path_1e-16_ohm_m2": 106, "lowest_plasma_frequency_eV": 0.4, "highest_plasma_frequency_eV": 0.8, "resistivity_times_mean_free_path_along_best_axis_1e-16_ohm_m2": 83.9, "resistivity_times_mean_free_path_along_worst_axis_1e-16_ohm_m2": 229, "spin_polarisation_of_current_percent": -96}, "structure": {"cell": {"a": 6.08, "c": 12.816}, "sites": [["Pt", "9d", 0.5, 0, 0.5], ["Al", "3b", 0, 0, 0.5], ["O", "6c", 0, 0, 0.242], ["O", "18h", 0.1619, 0.8381, 0.5723]], "relaxed_in": "r²SCAN+rVV10", "starting_structure": "a calculated one from the Alexandria database"}, "ground_state": {"method": "r²SCAN+rVV10", "program": "dft", "energy_above_hull_meV_per_atom": 162, "magnetic_order": "ferromagnetic", "kind_of_order_is_decided_in_this_method": false}, "notes_on_the_results": {"notes": ["The plasma frequency is 0.80 eV in the ab plane and 0.40 along c, with a root mean square of 0.69.", "The resistivity times λ is 83.9 × 10⁻¹⁶ Ω m² in the ab plane and 229 along c, with a harmonic mean of 106.", "The mean plasma frequency is 0.09 eV for the majority spin and 0.69 eV for the minority spin, which add in squares. In these sums the two spins have 0.01 and 0.24 states per eV and atom, with root-mean-square velocities of 0.70 and 0.93 × 10⁵ m/s. With one relaxation time, the current's spin polarisation is 96%, in favour of the minority spin.", "The remaining notes are on the crystal's structure and ground state.", "The magnetic order is undecided, since a rougher run with opposed spins, which are slight within the atomic spheres, ended near or below parallel spins and wasn't followed up.", "The ground state's Fermi level lies about 0.2 eV below a gap of about 2.0 eV, with 1 hole between them for every 12 atoms.", "Spin–orbit coupling takes the ground state's density of states at the Fermi level from 0.32 to 0.41 per eV per atom."]}, "run_times": {"this_property": ["r²SCAN+rVV10 single point with band energies, 14 runs (12 atoms, 676 k-points, spin-polarised): from 15 s (bands at 77 k-points) to 80 s (bands at 656 k-points) on 16 vCPUs, summing to 10 min.", "BoltzTraP2, band interpolation and Boltzmann transport, 4 runs (12 atoms, 7 bands): from 5 s (77 irreducible k-points) to 13 s (1,128 irreducible k-points) on 4 vCPUs (AMD EPYC), summing to 30 s.", "BoltzTraP2, band interpolation and Boltzmann transport (12 atoms, 7 bands, 3,281 irreducible k-points): 54 s on 32 vCPUs (AMD EPYC).", "Together these used 3.2 vCPU-hours."]}}